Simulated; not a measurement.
{"formula": "AgMgGaSe3", "space_group": "Cm", "property": "surface energy and band edges", "of": {"face": "(2 0 -1)", "terminations": ["Ag, with Se at 0.56 Å beneath it as cut", "Se, with Mg at 0.32 Å beneath it as cut"]}, "method": {"name": "r²SCAN+rVV10 on a slab", "program": "dft"}, "notes": ["The cut breaks 7.2 Ag–Se (2.63 Å) and 3.6 Mg–Se (2.60 Å) bonds per nm², for the two new faces together.", "The slab's two sides differ, so its energy and stress are their means, and any pair of numbers is in the order of the terminations.", "The slab is bare and stoichiometric. A learned potential (PET-OMat) chose its cut.", "The remaining notes are on the crystal's structure and ground state.", "r²SCAN+rVV10 puts Cu's and Ag's filled d levels too high, so such a compound's gap is typically 0.6 to 1.1 eV too narrow, and can close."], "caution": "Some of these results are doubtful; see the notes after them.", "structure": {"cell": {"a": 13.7, "b": 4.051, "c": 6.013, "beta": 115.65}, "sites": [["Ag", "2a", 0, 0, 0], ["Mg", "2a", 0.3271, 0, 0.3167], ["Ga", "2a", 0.6588, 0, 0.6695], ["Se", "2a", 0.1665, 0, 0.4377], ["Se", "2a", 0.4977, 0, 0.7179], ["Se", "2a", 0.8182, 0, 0.0538]], "relaxed_in": "r²SCAN+rVV10", "starting_structure": "a calculated one, made by putting other elements into a structure from the Materials Project or the Crystallography Open Database and relaxing it with the learned potential PET-OMat", "slab": {"atoms": 24, "thickness_A": 21.6, "surface_cell": {"a": 4.05, "b": 7.18, "gamma": 73.6}}}, "values": {"mean_surface_energy_J_per_m2": null, "ionisation_energy_eV": null, "electron_affinity_eV": null}, "ground_state": {"method": "r²SCAN+rVV10", "program": "dft", "energy_above_hull_meV_per_atom": 37, "magnetic_order": "none"}, "notes_on_the_results": {"notes": ["As cut, the slab has an electric field inside, from a polar cut or from charge that passes between its sides, and it wasn't relaxed. Another termination of this face needn't have one. Such a field tilts a slab's levels, and makes its energy depend on its thickness. So its figures are unreliable, and none is given as a value."], "on_the_method": {"known_error": "None applies, since it gives no value."}}, "run_times": {"this_property": ["The learned potential PET-OMat, first guess at the structure, which DFT may not use (6 atoms): 9 s on 4 vCPUs (AMD EPYC).", "The learned potential PET-OMat, screening and relaxations of candidate slabs, 5 runs (at most 128 atoms): from 34 s (1 face) to 3.2 min (15 faces) on 16 vCPUs, summing to 6.1 min.", "r²SCAN+rVV10 relaxation in a fixed cell (36 atoms, 8 k-points, cell with vacuum, 7 steps): 3.7 min on 4 vCPUs (Intel Xeon Platinum 8488C).", "r²SCAN+rVV10 relaxation in a fixed cell (54 atoms, 8 k-points, cell with vacuum, 5 steps): 85 s on 16 vCPUs (AMD EPYC).", "r²SCAN+rVV10 single point, 7 runs: from 14 s (6 atoms, 204 k-points) to 2.3 min (36 atoms, 15 k-points, cell with vacuum) on 4 vCPUs, summing to 5.5 min.", "r²SCAN+rVV10 single point, 15 runs: from 13 s (12 atoms, 112 k-points) to 3.0 min (48 atoms, 56 k-points, cell with vacuum) on 16 vCPUs (AMD EPYC), summing to 17 min.", "r²SCAN+rVV10 single point with band energies (54 atoms, 15 k-points, bands at 17 k-points, cell with vacuum): 2.3 min on 16 vCPUs (AMD EPYC).", "r²SCAN+rVV10 single point with band energies, 2 runs (6 atoms, 135 k-points, bands at 1 k-point): 16 s each on 4 vCPUs (AMD EPYC).", "HSE06 single point with band energies (6 atoms, 135 k-points, bands at 1 k-point): 48 s on 16 vCPUs (AMD EPYC).", "HSE06 single point (36 atoms, 6 k-points, cell with vacuum): 19 min on 16 vCPUs (AMD EPYC).", "Together these used 13 vCPU-hours.", "These runs were for 6 cuts of its faces together."]}}